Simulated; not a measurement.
{"material": "monolayer BiOI on AuIn₂(111)", "family": "contacts to monolayer semiconductors", "design": {"channel": "BiOI", "contact": "AuIn2", "face": null}, "system": "monolayer BiOI on AuIn₂(111)", "channel": "BiOI", "contact": "AuIn₂", "contact_structure": "fluorite", "contact_face": "(111)", "method": "One unstrained sheet on a slab of the contact, relaxed in r²SCAN+rVV10 by our DFT code, with 0.1 eV of Gaussian smearing, from a structure that the learned potential PET-MAD had chosen and relaxed. The Fermi level and the electrostatic potential are from r²SCAN+rVV10 single points in our DFT code. The work of separation is from r²SCAN+rVV10 single points on the whole and its two parts, in our DFT code. The free sheet's HSE06 band edges, from our DFT code, with spin–orbit shifts from HSE06 runs with and without the coupling in our DFT code, are placed by the electrostatic potential at the sheet's innermost atoms. The values are the cells' weighted mean. The check against measurements used spin–orbit shifts from r²SCAN+rVV10 in VASP, and wasn't repeated with the shifts that are used here.", "check_against_measurements": {"summary": "Against published spectra of 18 monolayers on clean conductors (such as those of Bruix et al.), hole barriers were 0.20 eV off (root mean square, and 0.64 at worst), and the change from one channel to another 0.13 eV off, while three monolayer transistors' electron barriers (Xing et al. and Liu et al.) were 0.16 to 0.63 eV under the calculated ones. The change from one contact to another is much less sure: in those spectra it was 0.23 eV off, no better than predicting no change (0.20), and in devices, mostly of thicker flakes that were calculated as one sheet, it was 0.34 eV off against 0.42, a gain that rests on one laboratory's series, with only 5 of 14 large calculated changes measured at half their size or more. One more measured contact gave no result, as its relaxation didn't settle. A later comparison, with one spectrum each of MoSSe, WSSe, PtTe₂, phosphorene, arsenene and PbI₂ (such as that of Sakano et al.), was worse: their hole barriers were 0.38 eV off (0.73 for phosphorene), and a change of channel 0.41 eV, against 0.73 for predicting none. Beyond those, only the dichalcogenides of Mo and W, PtSe₂, InSe and GaSe were compared. The other properties, the metallic compounds and most of the other contacts weren't.", "properties": {"electron barrier": {"bar": "missed, with an error of 0.23 eV in a change of contact in spectra, against 0.20 for predicting no change, though it met the bar in devices and, over all the spectra, for a change of channel", "least_change_taken_as_resolved": "0.45 eV"}, "hole barrier": {"bar": "missed, with an error of 0.23 eV in a change of contact in spectra, against 0.20 for predicting no change, though it met the bar in devices and, over all the spectra, for a change of channel", "least_change_taken_as_resolved": "0.45 eV"}}, "failed": {"a barrier's change between two contacts, against spectra": "an error in a change of 0.23 eV, against a bar of 0.40 and 0.20 for predicting no change, though it beat that against devices"}}, "limits": "This is an ideal, clean and static contact to an undoped sheet, unlike a metal that is evaporated straight onto one. The free sheet's edges are moved rigidly, which leaves out the contact's screening of the gap and the mixing of their states. Barriers read from transistors can be far lower. Only pure Fe, Co and Ni have spin, and no charge density wave is looked for, though a contact's free top layer can relax into one. The sheet can shift one thin slab's work function by up to about 0.3 eV.", "caution": "Some of these results are doubtful; see the notes after them.", "definitions": "The electron barrier is the sheet's conduction edge less the Fermi level, and the hole barrier the Fermi level less its valence edge. The spacing is between the two facing planes of atoms. The work of separation parts the two without letting either relax.", "free_sheet": {"structure": "matlockite type", "lattice_A": [3.984, 3.984], "ionisation_energy_eV": 6.767, "electron_affinity_eV": 4.824}, "values": {"electron_barrier_eV": -0.543, "hole_barrier_eV": 2.487, "work_function_of_slab_underside_eV": 4.205, "vacuum_level_change_on_adding_sheet_eV": 0.109, "rigid_work_of_separation_J_per_m2": 0.313, "spacing_between_outer_planes_A": 3.144}, "cells": [{"contact_thickness": "9 planes", "contact_strains": [-0.0033, -0.0135], "area_A2": 127.01, "weight": 0.5, "values": {"electron_barrier_eV": -0.523, "hole_barrier_eV": 2.466, "work_function_of_slab_underside_eV": 4.226, "vacuum_level_change_on_adding_sheet_eV": 0.107, "rigid_work_of_separation_J_per_m2": 0.308, "spacing_between_outer_planes_A": 3.16}, "largest_force_eV_per_A": 0.01, "structure_from_learned_potential": {"cell_A": [[-7.969, 0.0, 0.0], [-3.984, -15.938, 0.0], [0.0, 0.0, 32.852]], "symbols": ["Bi", "I", "Bi", "O", "O", "I", "Bi", "I", "Bi", "O", "O", "I", "Bi", "I", "Bi", "O", "O", "I", "Bi", "I", "Bi", "O", "O", "I", "Bi", "I", "Bi", "O", "O", "I", "Bi", "I", "Bi", "O", "O", "I", "Bi", "I", "Bi", "O", "O", "I", "Bi", "I", "Bi", "O", "O", "I", "In", "In", "In", "In", "In", "In", "In", "Au", "Au", "Au", "Au", "Au", "Au", "Au", "In", "In", "In", "In", "In", "In", "In", "In", "In", "In", "In", "In", "In", "In", "Au", "Au", "Au", "Au", "Au", "Au", "Au", "In", "In", "In", "In", "In", "In", "In", "In", "In", "In", "In", "In", "In", "In", "Au", "Au", "Au", "Au", "Au", "Au", "Au", "In", "In", "In", "In", "In", "In", "In"], "positions_A": [[-19.122, -26.509, 23.997], [-17.13, -24.512, 25.852], [-17.148, -24.507, 21.557], [-19.122, -24.514, 22.754], [-17.134, -26.502, 22.747], [-19.112, -26.517, 19.588], [-19.121, -22.519, 24.004], [-17.129, -20.529, 25.852], [-17.152, -20.526, 21.555], [-19.123, -20.527, 22.755], [-17.136, -22.518, 22.748], [-19.108, -22.524, 19.586], [-19.121, -18.527, 24.004], [-17.13, -16.545, 25.852], [-17.146, -16.544, 21.558], [-19.123, -16.54, 22.754], [-17.135, -18.535, 22.748], [-19.108, -18.53, 19.588], [-15.14, -26.49, 23.987], [-13.146, -24.512, 25.852], [-13.134, -24.51, 21.566], [-15.135, -24.508, 22.742], [-13.143, -26.503, 22.746], [-15.13, -26.487, 19.614], [-15.14, -22.512, 23.981], [-13.146, -20.528, 25.852], [-13.127, -20.526, 21.565], [-15.133, -20.527, 22.738], [-13.139, -22.518, 22.745], [-15.132, -22.513, 19.629], [-15.14, -18.537, 23.981], [-13.146, -16.545, 25.852], [-13.135, -16.541, 21.566], [-15.135, -16.546, 22.742], [-13.14, -18.535, 22.745], [-15.133, -18.538, 19.626], [-15.14, -14.557, 23.987], [-13.146, -12.56, 25.852], [-13.15, -12.555, 21.562], [-15.137, -12.562, 22.749], [-13.144, -14.55, 22.746], [-15.132, -14.564, 19.613], [-11.154, -14.537, 23.997], [-9.162, -12.56, 25.852], [-9.163, -12.558, 21.562], [-11.153, -12.554, 22.748], [-9.164, -14.551, 22.747], [-11.144, -14.534, 19.589], [-7.94, -4.553, 16.684], [-3.987, -2.28, 16.59], [0.023, 0.004, 16.649], [-7.944, -9.109, 16.656], [-3.988, -6.826, 16.588], [-7.957, -13.665, 16.616], [-3.974, -11.38, 16.613], [-5.304, -9.107, 15.71], [-9.282, -6.829, 15.71], [-5.31, -4.552, 15.707], [-5.298, -13.66, 15.703], [-9.281, -11.383, 15.703], [-1.313, -2.276, 15.709], [-9.286, -15.937, 15.71], [-6.641, -6.83, 14.685], [-2.656, -4.554, 14.685], [-6.641, -2.277, 14.685], [-6.641, -11.384, 14.685], [-2.656, -9.107, 14.685], [-2.656, 0.0, 14.685], [-10.625, -13.661, 14.685], [-1.328, -2.277, 12.815], [-5.313, 0.0, 12.815], [-5.313, -13.661, 12.815], [-9.297, -6.83, 12.815], [-5.313, -4.554, 12.815], [-9.297, -11.384, 12.815], [-5.313, -9.107, 12.815], [-6.641, -6.83, 11.804], [-2.656, -4.554, 11.804], [-6.641, -2.277, 11.804], [-6.641, -11.384, 11.804], [-2.656, -9.107, 11.804], [-2.656, 0.0, 11.804], [-10.625, -13.661, 11.804], [-7.969, -4.554, 10.787], [-3.984, -2.277, 10.787], [0.0, 0.0, 10.787], [-7.969, -9.107, 10.787], [-3.984, -6.83, 10.787], [-7.969, -13.661, 10.787], [-3.984, -11.384, 10.787], [-6.641, -15.938, 8.924], [-10.625, -13.661, 8.924], [-6.641, -11.384, 8.924], [-2.656, -4.554, 8.924], [-6.641, -2.277, 8.924], [-2.656, -9.107, 8.924], [-6.641, -6.83, 8.924], [-7.969, -4.554, 7.873], [-3.984, -2.277, 7.873], [0.0, 0.0, 7.873], [-7.969, -9.107, 7.873], [-3.984, -6.83, 7.873], [-7.969, -13.661, 7.873], [-3.984, -11.384, 7.873], [-1.328, -2.277, 7.0], [-5.313, 0.0, 7.0], [-5.313, -13.661, 7.0], [-9.297, -6.83, 7.0], [-5.313, -4.554, 7.0], [-9.297, -11.384, 7.0], [-5.313, -9.107, 7.0]]}, "structure_after_dft": {"cell_A": [[-7.969, 0.0, 0.0], [-3.984, -15.938, 0.0], [0.0, 0.0, 32.852]], "symbols": ["Bi", "I", "Bi", "O", "O", "I", "Bi", "I", "Bi", "O", "O", "I", "Bi", "I", "Bi", "O", "O", "I", "Bi", "I", "Bi", "O", "O", "I", "Bi", "I", "Bi", "O", "O", "I", "Bi", "I", "Bi", "O", "O", "I", "Bi", "I", "Bi", "O", "O", "I", "Bi", "I", "Bi", "O", "O", "I", "In", "In", "In", "In", "In", "In", "In", "Au", "Au", "Au", "Au", "Au", "Au", "Au", "In", "In", "In", "In", "In", "In", "In", "In", "In", "In", "In", "In", "In", "In", "Au", "Au", "Au", "Au", "Au", "Au", "Au", "In", "In", "In", "In", "In", "In", "In", "In", "In", "In", "In", "In", "In", "In", "Au", "Au", "Au", "Au", "Au", "Au", "Au", "In", "In", "In", "In", "In", "In", "In"], "positions_A": [[-18.985, -26.509, 24.059], [-16.994, -24.512, 25.896], [-17.002, -24.512, 21.618], [-18.984, -24.517, 22.829], [-16.995, -26.505, 22.827], [-18.975, -26.532, 19.724], [-18.984, -22.522, 24.06], [-16.995, -20.529, 25.895], [-17.005, -20.529, 21.615], [-18.984, -20.528, 22.828], [-16.997, -22.521, 22.824], [-18.975, -22.532, 19.714], [-18.984, -18.535, 24.06], [-16.994, -16.546, 25.896], [-17.002, -16.545, 21.618], [-18.984, -16.54, 22.83], [-16.997, -18.537, 22.824], [-18.975, -18.522, 19.715], [-15.002, -26.501, 24.052], [-13.008, -24.512, 25.896], [-13.0, -24.515, 21.624], [-14.999, -24.509, 22.822], [-13.006, -26.504, 22.826], [-14.992, -26.483, 19.736], [-15.002, -22.519, 24.045], [-13.008, -20.529, 25.895], [-12.997, -20.528, 21.622], [-14.999, -20.529, 22.818], [-13.004, -22.52, 22.823], [-14.994, -22.514, 19.739], [-15.002, -18.539, 24.046], [-13.009, -16.546, 25.896], [-13.001, -16.542, 21.624], [-14.999, -16.548, 22.823], [-13.004, -18.537, 22.823], [-14.994, -18.546, 19.739], [-15.002, -14.556, 24.053], [-13.009, -12.56, 25.898], [-13.01, -12.558, 21.623], [-14.999, -12.565, 22.828], [-13.007, -14.553, 22.827], [-14.992, -14.576, 19.736], [-11.016, -14.548, 24.058], [-9.025, -12.56, 25.898], [-9.024, -12.562, 21.623], [-11.015, -12.554, 22.828], [-9.026, -14.552, 22.827], [-11.007, -14.524, 19.726], [-7.946, -4.556, 16.614], [-3.982, -2.273, 16.531], [0.017, -0.01, 16.594], [-7.95, -9.1, 16.598], [-3.983, -6.835, 16.529], [-7.959, -13.652, 16.559], [-3.976, -11.394, 16.554], [-5.305, -9.113, 15.598], [-9.282, -6.827, 15.59], [-5.306, -4.553, 15.6], [-5.3, -13.67, 15.594], [-9.284, -11.375, 15.594], [-1.313, -2.282, 15.591], [-9.289, -15.931, 15.598], [-6.641, -6.83, 14.619], [-2.656, -4.554, 14.619], [-6.641, -2.277, 14.619], [-6.641, -11.384, 14.619], [-2.656, -9.107, 14.619], [-2.656, 0.0, 14.619], [-10.625, -13.661, 14.619], [-1.328, -2.277, 12.746], [-5.313, 0.0, 12.746], [-5.313, -13.661, 12.746], [-9.297, -6.83, 12.746], [-5.313, -4.554, 12.746], [-9.297, -11.384, 12.746], [-5.313, -9.107, 12.746], [-6.641, -6.83, 11.745], [-2.656, -4.554, 11.745], [-6.641, -2.277, 11.745], [-6.641, -11.384, 11.745], [-2.656, -9.107, 11.745], [-2.656, 0.0, 11.745], [-10.625, -13.661, 11.745], [-7.969, -4.554, 10.744], [-3.984, -2.277, 10.744], [0.0, 0.0, 10.744], [-7.969, -9.107, 10.744], [-3.984, -6.83, 10.744], [-7.969, -13.661, 10.744], [-3.984, -11.384, 10.744], [-6.641, -15.938, 8.877], [-10.625, -13.661, 8.877], [-6.641, -11.384, 8.877], [-2.656, -4.554, 8.877], [-6.641, -2.277, 8.877], [-2.656, -9.107, 8.877], [-6.641, -6.83, 8.877], [-7.969, -4.554, 7.896], [-3.984, -2.277, 7.896], [0.0, 0.0, 7.896], [-7.969, -9.107, 7.896], [-3.984, -6.83, 7.896], [-7.969, -13.661, 7.896], [-3.984, -11.384, 7.896], [-1.328, -2.277, 6.896], [-5.313, 0.0, 6.896], [-5.313, -13.661, 6.896], [-9.297, -6.83, 6.896], [-5.313, -4.554, 6.896], [-9.297, -11.384, 6.896], [-5.313, -9.107, 6.896]]}}, {"contact_thickness": "12 planes", "contact_strains": [-0.0033, -0.0135], "area_A2": 127.01, "weight": 0.5, "values": {"electron_barrier_eV": -0.564, "hole_barrier_eV": 2.507, "work_function_of_slab_underside_eV": 4.185, "vacuum_level_change_on_adding_sheet_eV": 0.112, "rigid_work_of_separation_J_per_m2": 0.317, "spacing_between_outer_planes_A": 3.127}, "largest_force_eV_per_A": 0.01, "structure_from_learned_potential": {"cell_A": [[-7.969, 0.0, 0.0], [-3.984, -15.938, 0.0], [0.0, 0.0, 36.711]], "symbols": ["Bi", "I", "Bi", "O", "O", "I", "Bi", "I", "Bi", "O", "O", "I", "Bi", "I", "Bi", "O", "O", "I", "Bi", "I", "Bi", "O", "O", "I", "Bi", "I", "Bi", "O", "O", "I", "Bi", "I", "Bi", "O", "O", "I", "Bi", "I", "Bi", "O", "O", "I", "Bi", "I", "Bi", "O", "O", "I", "In", "In", "In", "In", "In", "In", "In", "Au", "Au", "Au", "Au", "Au", "Au", "Au", "In", "In", "In", "In", "In", "In", "In", "In", "In", "In", "In", "In", "In", "In", "Au", "Au", "Au", "Au", "Au", "Au", "Au", "In", "In", "In", "In", "In", "In", "In", "In", "In", "In", "In", "In", "In", "In", "Au", "Au", "Au", "Au", "Au", "Au", "Au", "In", "In", "In", "In", "In", "In", "In", "In", "In", "In", "In", "In", "In", "In", "Au", "Au", "Au", "Au", "Au", "Au", "Au", "In", "In", "In", "In", "In", "In", "In"], "positions_A": [[-7.174, -13.947, 27.84], [-5.175, -11.955, 29.71], [-5.166, -11.953, 25.424], [-7.167, -11.957, 26.6], [-5.173, -13.946, 26.604], [-7.173, -13.95, 23.484], [-7.17, -9.968, 27.845], [-5.173, -7.97, 29.711], [-5.177, -7.967, 25.42], [-7.166, -7.973, 26.606], [-5.173, -9.961, 26.604], [-7.162, -9.976, 23.47], [-7.168, -5.983, 27.855], [-5.175, -3.986, 29.711], [-5.194, -3.982, 25.416], [-7.169, -3.988, 26.613], [-5.178, -5.977, 26.605], [-7.158, -5.99, 23.445], [-3.185, -13.939, 27.863], [-1.191, -11.955, 29.711], [-1.21, -11.954, 25.417], [-3.186, -11.951, 26.613], [-1.199, -13.946, 26.607], [-3.18, -13.943, 23.448], [-3.184, -9.948, 27.856], [-1.189, -7.971, 29.711], [-1.193, -7.969, 25.42], [-3.182, -7.966, 26.607], [-1.194, -9.961, 26.606], [-3.173, -9.948, 23.446], [-3.185, -5.964, 27.845], [-1.19, -3.986, 29.71], [-1.181, -3.984, 25.424], [-3.182, -3.982, 26.6], [-1.188, -5.977, 26.604], [-3.175, -5.96, 23.468], [-3.189, -1.985, 27.84], [-1.192, -0.002, 29.71], [-1.177, 0.0, 25.426], [-3.183, -0.0, 26.598], [-1.188, -1.992, 26.604], [-3.186, -1.985, 23.484], [0.8, -1.993, 27.863], [2.792, -0.002, 29.711], [2.767, 0.001, 25.415], [0.797, -0.001, 26.616], [2.786, -1.992, 26.607], [0.805, -1.997, 23.447], [-7.944, -4.557, 20.513], [-3.986, -2.276, 20.447], [0.031, 0.001, 20.532], [-7.96, -9.108, 20.476], [-3.975, -6.828, 20.475], [-7.971, -13.661, 20.447], [-3.96, -11.379, 20.513], [-5.299, -9.107, 19.565], [-9.283, -6.828, 19.565], [-5.303, -4.555, 19.57], [-5.296, -13.659, 19.568], [-9.287, -11.381, 19.57], [-1.312, -2.277, 19.568], [-9.29, -15.937, 19.568], [-6.641, -6.83, 18.552], [-2.656, -4.554, 18.552], [-6.641, -2.277, 18.552], [-6.641, -11.384, 18.552], [-2.656, -9.107, 18.552], [-2.656, 0.0, 18.552], [-10.625, -13.661, 18.552], [-1.328, -2.277, 16.67], [-5.313, 0.0, 16.67], [-5.313, -13.661, 16.67], [-9.297, -6.83, 16.67], [-5.313, -4.554, 16.67], [-9.297, -11.384, 16.67], [-5.313, -9.107, 16.67], [-6.641, -6.83, 15.678], [-2.656, -4.554, 15.678], [-6.641, -2.277, 15.678], [-6.641, -11.384, 15.678], [-2.656, -9.107, 15.678], [-2.656, 0.0, 15.678], [-10.625, -13.661, 15.678], [-7.969, -4.554, 14.66], [-3.984, -2.277, 14.66], [0.0, 0.0, 14.66], [-7.969, -9.107, 14.66], [-3.984, -6.83, 14.66], [-7.969, -13.661, 14.66], [-3.984, -11.384, 14.66], [-6.641, -15.938, 12.817], [-10.625, -13.661, 12.817], [-6.641, -11.384, 12.817], [-2.656, -4.554, 12.817], [-6.641, -2.277, 12.817], [-2.656, -9.107, 12.817], [-6.641, -6.83, 12.817], [-7.969, -4.554, 11.801], [-3.984, -2.277, 11.801], [0.0, 0.0, 11.801], [-7.969, -9.107, 11.801], [-3.984, -6.83, 11.801], [-7.969, -13.661, 11.801], [-3.984, -11.384, 11.801], [-1.328, -2.277, 10.794], [-5.313, 0.0, 10.794], [-5.313, -13.661, 10.794], [-9.297, -6.83, 10.794], [-5.313, -4.554, 10.794], [-9.297, -11.384, 10.794], [-5.313, -9.107, 10.794], [-7.969, -13.661, 8.925], [-3.984, -11.384, 8.925], [-7.969, -9.107, 8.925], [-3.984, -2.277, 8.925], [-7.969, 0.0, 8.925], [-3.984, -6.83, 8.925], [-7.969, -4.554, 8.925], [-1.328, -2.277, 7.873], [-5.313, 0.0, 7.873], [-5.313, -13.661, 7.873], [-9.297, -6.83, 7.873], [-5.313, -4.554, 7.873], [-9.297, -11.384, 7.873], [-5.313, -9.107, 7.873], [-6.641, -15.938, 7.0], [-10.625, -13.661, 7.0], [-6.641, -11.384, 7.0], [-2.656, -4.554, 7.0], [-6.641, -2.277, 7.0], [-2.656, -9.107, 7.0], [-6.641, -6.83, 7.0]]}, "structure_after_dft": {"cell_A": [[-7.969, 0.0, 0.0], [-3.984, -15.938, 0.0], [0.0, 0.0, 36.711]], "symbols": ["Bi", "I", "Bi", "O", "O", "I", "Bi", "I", "Bi", "O", "O", "I", "Bi", "I", "Bi", "O", "O", "I", "Bi", "I", "Bi", "O", "O", "I", "Bi", "I", "Bi", "O", "O", "I", "Bi", "I", "Bi", "O", "O", "I", "Bi", "I", "Bi", "O", "O", "I", "Bi", "I", "Bi", "O", "O", "I", "In", "In", "In", "In", "In", "In", "In", "Au", "Au", "Au", "Au", "Au", "Au", "Au", "In", "In", "In", "In", "In", "In", "In", "In", "In", "In", "In", "In", "In", "In", "Au", "Au", "Au", "Au", "Au", "Au", "Au", "In", "In", "In", "In", "In", "In", "In", "In", "In", "In", "In", "In", "In", "In", "Au", "Au", "Au", "Au", "Au", "Au", "Au", "In", "In", "In", "In", "In", "In", "In", "In", "In", "In", "In", "In", "In", "In", "Au", "Au", "Au", "Au", "Au", "Au", "Au", "In", "In", "In", "In", "In", "In", "In"], "positions_A": [[-7.082, -13.95, 27.888], [-5.088, -11.956, 29.74], [-5.079, -11.954, 25.469], [-7.078, -11.959, 26.664], [-5.083, -13.948, 26.665], [-7.072, -13.957, 23.585], [-7.082, -9.968, 27.896], [-5.089, -7.971, 29.742], [-5.089, -7.969, 25.468], [-7.079, -7.976, 26.671], [-5.086, -9.964, 26.669], [-7.071, -9.987, 23.58], [-7.08, -5.983, 27.902], [-5.089, -3.985, 29.741], [-5.098, -3.986, 25.462], [-7.079, -3.99, 26.672], [-5.09, -5.979, 26.67], [-7.069, -6.006, 23.567], [-3.095, -13.946, 27.904], [-1.105, -11.957, 29.741], [-1.114, -11.956, 25.462], [-3.095, -11.951, 26.672], [-1.108, -13.948, 26.667], [-3.082, -13.934, 23.558], [-3.096, -9.958, 27.902], [-1.104, -7.971, 29.742], [-1.105, -7.973, 25.467], [-3.094, -7.965, 26.671], [-1.105, -9.963, 26.67], [-3.084, -9.934, 23.569], [-3.097, -5.973, 27.896], [-1.103, -3.985, 29.741], [-1.095, -3.988, 25.468], [-3.094, -3.982, 26.664], [-1.101, -5.978, 26.67], [-3.086, -5.955, 23.581], [-3.098, -1.991, 27.888], [-1.103, -0.002, 29.739], [-1.091, -0.002, 25.467], [-3.093, -0.002, 26.659], [-1.098, -1.994, 26.665], [-3.087, -1.986, 23.586], [0.89, -1.996, 27.904], [2.88, -0.002, 29.739], [2.867, -0.002, 25.458], [0.89, -0.002, 26.671], [2.876, -1.994, 26.667], [0.903, -2.006, 23.558], [-7.956, -4.541, 20.476], [-3.986, -2.279, 20.404], [0.017, 0.002, 20.498], [-7.965, -9.095, 20.432], [-3.979, -6.839, 20.431], [-7.971, -13.655, 20.404], [-3.971, -11.393, 20.474], [-5.306, -9.115, 19.474], [-9.29, -6.82, 19.474], [-5.311, -4.559, 19.477], [-5.303, -13.664, 19.471], [-9.295, -11.376, 19.478], [-1.318, -2.271, 19.471], [-9.298, -15.937, 19.479], [-6.641, -6.83, 18.499], [-2.656, -4.554, 18.499], [-6.641, -2.277, 18.499], [-6.641, -11.384, 18.499], [-2.656, -9.107, 18.499], [-2.656, 0.0, 18.499], [-10.625, -13.661, 18.499], [-1.328, -2.277, 16.621], [-5.313, 0.0, 16.621], [-5.313, -13.661, 16.621], [-9.297, -6.83, 16.621], [-5.313, -4.554, 16.621], [-9.297, -11.384, 16.621], [-5.313, -9.107, 16.621], [-6.641, -6.83, 15.618], [-2.656, -4.554, 15.618], [-6.641, -2.277, 15.618], [-6.641, -11.384, 15.618], [-2.656, -9.107, 15.618], [-2.656, 0.0, 15.618], [-10.625, -13.661, 15.618], [-7.969, -4.554, 14.65], [-3.984, -2.277, 14.65], [0.0, 0.0, 14.65], [-7.969, -9.107, 14.65], [-3.984, -6.83, 14.65], [-7.969, -13.661, 14.65], [-3.984, -11.384, 14.65], [-6.641, -15.938, 12.76], [-10.625, -13.661, 12.76], [-6.641, -11.384, 12.76], [-2.656, -4.554, 12.76], [-6.641, -2.277, 12.76], [-2.656, -9.107, 12.76], [-6.641, -6.83, 12.76], [-7.969, -4.554, 11.791], [-3.984, -2.277, 11.791], [0.0, 0.0, 11.791], [-7.969, -9.107, 11.791], [-3.984, -6.83, 11.791], [-7.969, -13.661, 11.791], [-3.984, -11.384, 11.791], [-1.328, -2.277, 10.772], [-5.313, 0.0, 10.772], [-5.313, -13.661, 10.772], [-9.297, -6.83, 10.772], [-5.313, -4.554, 10.772], [-9.297, -11.384, 10.772], [-5.313, -9.107, 10.772], [-7.969, -13.661, 8.916], [-3.984, -11.384, 8.916], [-7.969, -9.107, 8.916], [-3.984, -2.277, 8.916], [-7.969, 0.0, 8.916], [-3.984, -6.83, 8.916], [-7.969, -4.554, 8.916], [-1.328, -2.277, 7.923], [-5.313, 0.0, 7.923], [-5.313, -13.661, 7.923], [-9.297, -6.83, 7.923], [-5.313, -4.554, 7.923], [-9.297, -11.384, 7.923], [-5.313, -9.107, 7.923], [-6.641, -15.938, 6.926], [-10.625, -13.661, 6.926], [-6.641, -11.384, 6.926], [-2.656, -4.554, 6.926], [-6.641, -2.277, 6.926], [-2.656, -9.107, 6.926], [-6.641, -6.83, 6.926]]}}], "notes_on_the_results": {"notes": ["in the slab's own method the sheet's conduction edge lies at −0.39 eV from the Fermi level, so with 0.1 eV of smearing electrons enter that band and hold the Fermi level there; the electron barrier uses HSE06's edge with its spin–orbit shift, which lies at −0.16 eV from that one", "a negative electron barrier means that there is none, and its size is overstated, by up to 0.16 eV, since in the slab's own method, which has no spin–orbit coupling, that band begins to fill so much later"]}, "run_times": ["starting structure from the learned potential PET-MAD, 2 runs (111 to 132 atoms): 45 to 59 s each on 16 vCPUs (AMD EPYC).", "r²SCAN+rVV10 relaxation in our DFT code, 2 runs (111 to 132 atoms): 1,539 to 3,616 s each on 60 vCPUs (Intel Xeon).", "r²SCAN+rVV10 single point in our DFT code, 2 runs (111 to 132 atoms): 247 to 436 s each on 60 vCPUs (AMD EPYC).", "r²SCAN+rVV10 single points on the whole and its two parts in our DFT code, 2 runs (111 to 132 atoms): 312 to 906 s each on 60 vCPUs (Intel Xeon).", "HSE06 run on the free sheet of BiOI for its spin–orbit shifts, without the coupling, started from r²SCAN, in our DFT code (6 atoms): 30 s on 16 vCPUs (Intel Xeon).", "HSE06 run on the free sheet of BiOI for its spin–orbit shifts, with the coupling, started from r²SCAN, in our DFT code (6 atoms): 369 s on 16 vCPUs (Intel Xeon)."]}